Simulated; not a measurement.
{"formula": "NiCu2", "space_group": "C2/m", "property": "magnetic ground state among collinear orders", "method": {"name": "r²SCAN", "program": "dft", "known_error": "On metals of V to Ni other than oxides and halides in our tests, it told rightly whether a magnet has a net moment or is an antiferromagnet in 82 of 96, made strong magnets' net moments 14% too large on average, and gave moments to 13 of 22 that have no magnetic order. Its competing phases and elements may have used any of our builds. Put on one zero, their energies agreed within 0.13 meV per atom in nine of ten, but about one magnetic run in fifty ended in another state."}, "notes": ["The moments are spins alone, and a site's is that within a sphere whose radius is about 0.4 of its atom's shortest bond.", "Plain r²SCAN's moments in the antiferromagnetic metals that we tested were about right where the measured ones are large, but 1 to 2 μB too high where those are about 2 μB or less. Plain r²SCAN also gives moments, small or large, to many metals that have no magnetic order."], "caution": "Some of these results are doubtful; see the notes after them.", "structure": {"cell": {"a": 9.31, "b": 2.491, "c": 5.947, "beta": 105.58}, "sites": [["Ni", "4i", 0.1965, 0, 0.1337], ["Cu", "4i", 0.1403, 0, 0.5291], ["Cu", "4i", 0.474, 0, 0.1933]], "relaxed_in": "r²SCAN", "starting_structure": "a calculated one from the Alexandria database"}, "values": {"magnetic_order": "antiferromagnetic", "kind_of_order_is_decided_in_this_method": false, "net_moment_μB_per_formula_unit": 0.0, "site_moments_μB": {"Ni": [0.34, -0.34]}, "list_of_orders": [{"order": "the ground state's order (spins opposed in none of the Ni–Ni pairs at 3.58 Å, none at 4.36 Å and all at 4.38 Å)", "energy_meV_per_magnetic_atom": -2.0}, {"order": "spins opposed in all of the Ni–Ni pairs at 3.58 Å, all at 4.36 Å and all at 4.38 Å", "energy_meV_per_magnetic_atom": -0.5}, {"order": "parallel spins", "energy_meV_per_magnetic_atom": 0}, {"order": "spins opposed in all of the Ni–Ni pairs at 3.58 Å, all at 4.36 Å and none at 4.38 Å", "energy_meV_per_magnetic_atom": 0.4}]}, "ground_state": {"method": "r²SCAN", "program": "dft", "energy_above_hull_meV_per_atom": 43}, "notes_on_the_results": {"notes": ["By their coarse meshes of k-points, the list's energies can be several meV off.", "Another structure of this formula, one from Alexandria in space group P-3m1, lies 22 meV per atom below the crystal.", "The magnetic order is undecided, since the lowest states are too close to rank with confidence. The values are for one of them. Spins are parallel out to 4.36 Å, and opposed in all of the Ni–Ni pairs at 4.38 Å and in none at 4.82 Å. The spins form (001) layers 1.5 to 4.2 Å apart, two up and two down. DFT often gives a metal weak moments that the real one lacks, so this one's may not be real.", "This is the lowest state found from 13 collinear starts. The list's distances and energies, per Ni, are from rougher runs with fewer k-points, on the structure relaxed from parallel spins. With the full k-points, and relaxed only where that promised a gain, this state lies 0.5 meV per Ni below parallel spins. Relaxing this order promised next to no gain, so its structure is the one to which the parallel start relaxed. The list leaves out the state without moments, which lies at +3.6."]}}